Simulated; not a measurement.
{"formula": "GaAlO3", "space_group": "Pna2_1", "property": "elastic stiffness", "method": {"name": "r²SCAN, from the stresses under strains of about 1% with the atoms relaxed, at 0 K", "program": "dft", "known_error": "In our tests of r²SCAN on semiconductors and insulators without moments, the bulk modulus was typically 6% from the measured one (167 crystals), and the shear modulus 4%, mostly too high (57)."}, "notes": ["The constants are the independent ones, in Voigt's notation, with x along a and y in the plane of a and b.", "The first three moduli are a polycrystal's, as Hill's means of Reuss's and Voigt's bounds, and they give the sound speeds and the Debye temperature. The hydrostatic bulk modulus is a single crystal's, in the limit of zero pressure. The minimum conductivity is Cahill's estimate of what vibrations alone would carry in the same solid fully disordered, at high temperature, and isn't the crystal's.", "An elastically stable crystal can still have unstable vibrations.", "The remaining notes are on the crystal's structure and ground state.", "The gap in r²SCAN is typically 20 to 30% too narrow, by our tests."], "structure": {"cell": {"a": 4.931, "b": 8.504, "c": 9.164}, "sites": [["Ga", "4a", 0.1726, 0.032, 0], ["Ga", "4a", 0.19, 0.3516, 0.2147], ["Al", "4a", 0.171, 0.3457, 0.7979], ["Al", "4a", 0.1863, 0.6634, 0.9933], ["O", "4a", 0.0064, 0.173, 0.8577], ["O", "4a", 0.009, 0.4894, 0.3686], ["O", "4a", 0.0236, 0.824, 0.8801], ["O", "4a", 0.1439, 0.3354, 0.604], ["O", "4a", 0.1572, 0.6706, 0.629], ["O", "4a", 0.1568, 0.0072, 0.5977]], "relaxed_in": "r²SCAN", "starting_structure": "a calculated one from the Materials Project"}, "values": {"bulk_modulus_GPa": 210, "shear_modulus_GPa": 91.4, "young_modulus_GPa": 240, "poisson_ratio": 0.31, "elastically_stable": true, "elastic_constants_GPa": {"C11": 353, "C12": 165, "C13": 135, "C22": 327, "C23": 137, "C33": 336, "C44": 91.5, "C55": 66.9, "C66": 114}, "density_g_per_cm3": 5.0, "hydrostatic_bulk_modulus_GPa": 209, "bulk_modulus_bounds_GPa": [209, 210], "shear_modulus_bounds_GPa": [89.8, 93.1], "universal_anisotropy_index": 0.18, "bulk_over_shear_modulus": 2.29, "young_moduli_along_x_y_z_GPa": [254, 231, 262], "linear_compressibilities_along_x_y_z_per_TPa": [1.41, 1.61, 1.76], "longitudinal_sound_speed_km_per_s": 8.14, "transverse_sound_speed_km_per_s": 4.28, "mean_sound_speed_km_per_s": 4.78, "debye_temperature_K": 670, "minimum_lattice_thermal_conductivity_W_per_m_K": 2.1}, "ground_state": {"method": "r²SCAN", "program": "dft", "energy_above_hull_meV_per_atom": 27, "magnetic_order": "none"}, "run_times": {"this_property": ["r²SCAN relaxation in a fixed cell for the elastic constants, 5 runs (40 atoms, 54 k-points, 5 steps): 91 s to 7.1 min each on 4 vCPUs, summing to 19 min.", "r²SCAN relaxation in a fixed cell for the elastic constants, 2 runs (40 atoms, 54 k-points): 4 s (2 steps) and 5 s (5 steps) on one H100 GPU.", "Together these used 76 vCPU-minutes and 9 s of an H100."]}}